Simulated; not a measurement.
{"material": "A free film of antipolar orthorhombic (Pbca) ZrO2 with (010) faces, 8 layers of cations thick, at its crystal's own lattice, bare", "series": ["A free film of ZrO2 with faces that come from the fluorite cube's {100}, 8 layers of cations thick, at its crystal's own lattice, bare. What changes is the phase and its face.", "A free film of antipolar orthorhombic (Pbca) ZrO2 with (010) faces, at its crystal's own lattice, bare. What changes is the thickness.", "A free film of a compound in the phase antipolar orthorhombic (Pbca) with (010) faces, 8 layers of cations thick, at its crystal's own lattice, bare. What changes is the compound."], "method": "Plane-wave PAW DFT in VASP 6.6.1, with static nuclei and a 600 eV cutoff, on a neutral periodic film of Zr32O64 with 14 Å of vacuum and a dipole correction. It was cut from the crystal's r²SCAN+rVV10 structure (indexed on a cell of 10.068, 5.263 and 5.085 Å at 90.0°, 90.0° and 90.0°), with a face of 5.085 × 10.068 Å at 90.0°. Energies are on a 2×1 k-mesh that is shifted off Γ. Levels are on a 2×2 one with Γ, which can miss a band's edge, and so are HSE06's energies, as differences from r²SCAN+rVV10's. One-shot HSE06 is HSE06's energy and levels on r²SCAN+rVV10's orbitals, without self-consistency. There is no vibrational energy, substrate or electrode. The learned potential PET-MAD, with an electrostatic term of ours, relaxed 1110 arrangements of a face on 4 cuts of the crystal, with the inside held, and then 71 whole films. It also relaxed 14 starts made from the forms that like films take at another thickness or strain, in a smaller cell or in a like compound. With steps from PET-MAD, r²SCAN+rVV10 relaxed 4 structures, and this is the lowest that keeps the phase. The others ended +0.07, +0.10 and +0.13 eV from it. No larger cell was searched, and no other phase unless this film or a like one fell into it. Every atom was free, with no symmetry. The other functionals' values are single points on that structure and on its crystal's. By our own marks, a film keeps its phase if at most a twentieth of its middle layers' bonds break, as few are new, and as vectors they lie within 0.35 Å of the crystal's on average. A bond that moves by over 1.2 Å counts as broken.", "known_errors": ["r²SCAN+rVV10's bare surface energies, as means over Wulff shapes, against 17 measured on oxides, nearly all by calorimetry on powders: 28% off on average (our mark is 25%), and 7 are too large in size; the changes between them are 79% off (mark 50%), and 37 of 49 go the right way. This missed our marks. The measurements disagree too: monoclinic ZrO2 has 3.45 J/m² by its heat of solution (Radha et al., 2009), and 1.93 by that of adsorbing water (Drazin and Castro, 2015).", "r²SCAN+rVV10's shifts of the outer atoms, against 18 from diffraction on TiO2, Al2O3, MgO and ZnO: 64% off on average (our mark is 40%), and 12 are too large in size; 16 of 18 have the right sign. This missed our marks.", "The crystals' ionisation energies in HSE06, one-shot or self-consistent, against 9 from photoemission on oxides and GaN: 7% off on average (our mark is 10%), and 3 are too large in size; the changes between them are 71% off (mark 50%), and 24 of 27 go the right way. This missed our marks.", "A search with twice the effort, from another seed, found a lower form, by over 0.02 J/m², in 0 of 40 bare films that keep their phase. The largest gain was 0.00 J/m², or 0% of their mean surface energy.", "The records give the forms so found, but a film with no such start may have missed as much.", "In PBEsol, Quantum ESPRESSO's energies for each area differ from VASP's by 1.1% on average, in 82 of our bare films.", "On average over the 319 of our bare ZrO2 films that had both, one-shot HSE06 differs from self-consistent HSE06 by 0.2% in the energy for each area, +0.05 eV (+0.6%) in the ionisation energy and +0.12 eV (+2.4%) in the gap."], "thickness_at_the_crystal's_density_nm": 2.11, "r²SCAN+rVV10_phase": "Of the 140 bonds that its middle has as cut, it has broken 0, and it has made 0 new. As vectors they lie 0.04 Å from the crystal's. The coordination there is 6.8. So it keeps its phase.", "energies": {"about": "The film's energy over that of its crystal, for the area of its two faces, so it's their mean.", "surface_energy_J_per_m2": {"r²SCAN+rVV10": 1.977, "r²SCAN": 1.721, "PBEsol": 1.575, "LDA": 1.798, "one-shot HSE06": 1.545, "spread_as_percent_of_the_main_value": 22}, "the_compound's_usual_phase": "monoclinic (P2₁/c)", "the_film's_energy_over_that_phase's_crystal_meV_per_cation": {"r²SCAN+rVV10": 415.9, "r²SCAN": 383.6, "PBEsol": 355.7, "LDA": 385.6, "one-shot HSE06": 363.2}, "its_own_crystal's_part_of_that_meV_per_cation": {"r²SCAN+rVV10": 21.0, "r²SCAN": 39.8, "PBEsol": 41.0, "LDA": 26.4, "one-shot HSE06": 54.5}}, "r²SCAN+rVV10_stress": {"about": "The film's stress beyond its crystal's, as the mean of its two faces. It's positive where a face would shrink, and x is along the cell's first axis.", "surface_stress_N_per_m": {"xx": -2.27, "yy": -4.36, "xy": 0.0}}, "levels_eV": {"the_top's_vacuum_over_the_bottom's": {"r²SCAN+rVV10": 0.0, "r²SCAN": 0.0, "PBEsol": 0.0, "LDA": 0.0}, "about_the_edges": "Against the vacuum beside each face. The film's own edges are its last filled and first empty levels, wherever in the film they lie. The crystal's edges are those of the bulk, placed by the mean potential at the middle layers' cations, so they leave out surface states and confinement.", "the_film's_own_edges": {"r²SCAN+rVV10": {"top": {"ionisation_energy": 8.15, "electron_affinity": 4.56}, "bottom": {"ionisation_energy": 8.16, "electron_affinity": 4.56}, "gap": 3.59}, "one-shot HSE06": {"top": {"ionisation_energy": 8.92, "electron_affinity": 4.09}, "bottom": {"ionisation_energy": 8.92, "electron_affinity": 4.09}, "gap": 4.83}}, "the_crystal's_edges": {"r²SCAN+rVV10": {"top": {"ionisation_energy": 8.93, "electron_affinity": 4.58}, "bottom": {"ionisation_energy": 8.93, "electron_affinity": 4.58}, "gap": 4.36}, "one-shot HSE06": {"top": {"ionisation_energy": 9.68, "electron_affinity": 4.11}, "bottom": {"ionisation_energy": 9.68, "electron_affinity": 4.11}, "gap": 5.57}}}, "r²SCAN+rVV10_structure": {"about": "Coordinations are Hoppe's effective ones, with their weighted bond lengths. An anion's charge is Bader's, with its hydrogens'. A face's anions are those down to 1.2 Å under its outer layer of cations.", "space_group_within_0.05_A": "Pca2_1", "its_cut_leaves_two_like_faces": true, "the_crystal": {"coordination": 6.8, "bond_A": 2.151, "bader_charge_e": 2.68, "anions": ["8 O on 3 cations at 2.12 Å, -1.33 e", "8 O on 4 cations at 2.19 Å, -1.35 e"]}, "layers_of_cations_from_the_top": {"coordination": [5.2, 6.7, 6.9, 6.8, 6.8, 6.9, 6.7, 5.2], "bond_A": [2.061, 2.141, 2.149, 2.15, 2.15, 2.149, 2.141, 2.061], "bader_charge_e": [2.59, 2.67, 2.68, 2.68, 2.68, 2.68, 2.67, 2.59]}, "spacings_between_them_A": [2.521, 2.643, 2.635, 2.629, 2.635, 2.643, 2.521], "their_changes_from_the_crystal's_percent": [-4.2, 0.5, 0.1, -0.1, 0.1, 0.5, -4.2], "each_face's_anions_and_any_foreign_ones_inside": {"top": ["4 O on 2 cations at 1.96 Å, -1.21 e", "2 O on 3 cations at 2.10 Å, -1.33 e", "2 O on 4 cations at 2.26 Å, -1.38 e"], "bottom": ["4 O on 2 cations at 1.96 Å, -1.21 e", "2 O on 3 cations at 2.10 Å, -1.33 e", "2 O on 4 cations at 2.26 Å, -1.38 e"]}, "cell_A": [[5.085, 0.0, 0.0], [0.0, 10.068, 0.0], [0.0, 0.0, 34.5]], "fractional_positions": {"O": "0.9864 0.4877 0.7968; 0.5134 0.9877 0.7968; 0.9816 0.2139 0.7949; 0.5183 0.7139 0.7949; 0.4360 0.2162 0.7454; 0.0638 0.7162 0.7454; 0.0251 0.9811 0.7342; 0.4748 0.4810 0.7342; 0.9721 0.4831 0.7222; 0.5277 0.9831 0.7222; 0.5655 0.7343 0.7170; 0.9343 0.2342 0.7170; 0.3753 0.2875 0.6704; 0.1245 0.7875 0.6704; 0.9938 0.5211 0.6526; 0.5060 0.0211 0.6525; 0.0052 0.0249 0.6522; 0.4946 0.5249 0.6522; 0.6292 0.7865 0.6350; 0.8706 0.2865 0.6349; 0.3701 0.2100 0.5949; 0.1297 0.7100 0.5949; 0.5021 0.4771 0.5786; 0.9976 0.9771 0.5786; 0.0019 0.4763 0.5742; 0.4978 0.9763 0.5742; 0.8699 0.2099 0.5573; 0.6299 0.7099 0.5573; 0.3702 0.2903 0.5190; 0.1295 0.7903 0.5190; 0.9982 0.5227 0.5015; 0.5015 0.0227 0.5015; 0.0015 0.0227 0.4985; 0.4983 0.5227 0.4985; 0.6295 0.7903 0.4810; 0.8702 0.2903 0.4810; 0.1299 0.7098 0.4427; 0.3699 0.2099 0.4427; 0.9978 0.9762 0.4258; 0.5019 0.4762 0.4258; 0.4976 0.9771 0.4214; 0.0021 0.4771 0.4214; 0.6297 0.7100 0.4051; 0.8701 0.2100 0.4051; 0.3706 0.2865 0.3651; 0.1291 0.7864 0.3651; 0.9946 0.5249 0.3479; 0.5052 0.0249 0.3479; 0.0060 0.0211 0.3475; 0.4937 0.5211 0.3474; 0.6245 0.7875 0.3296; 0.8753 0.2875 0.3296; 0.0654 0.7342 0.2830; 0.4342 0.2342 0.2830; 0.0277 0.9831 0.2779; 0.4721 0.4830 0.2778; 0.9747 0.4809 0.2658; 0.5252 0.9810 0.2658; 0.5637 0.7161 0.2546; 0.9360 0.2161 0.2546; 0.0178 0.7135 0.2051; 0.4819 0.2136 0.2051; 0.0137 0.9874 0.2032; 0.4859 0.4874 0.2032", "Zr": "0.7414 0.1017 0.7658; 0.7584 0.6017 0.7658; 0.1478 0.3511 0.7625; 0.3520 0.8511 0.7625; 0.2567 0.1126 0.6976; 0.2431 0.6126 0.6976; 0.7315 0.3822 0.6847; 0.7683 0.8822 0.6846; 0.2441 0.3849 0.6198; 0.2556 0.8849 0.6197; 0.7453 0.1144 0.6092; 0.7545 0.6143 0.6092; 0.2535 0.6157 0.5434; 0.2463 0.1158 0.5434; 0.7464 0.3844 0.5328; 0.7534 0.8844 0.5328; 0.2534 0.8844 0.4672; 0.2464 0.3844 0.4672; 0.7463 0.1157 0.4566; 0.7535 0.6157 0.4566; 0.2544 0.6143 0.3908; 0.2453 0.1143 0.3908; 0.7556 0.8849 0.3803; 0.7441 0.3849 0.3803; 0.2683 0.8821 0.3154; 0.2315 0.3821 0.3154; 0.7430 0.6125 0.3025; 0.7567 0.1126 0.3024; 0.8520 0.8510 0.2375; 0.6478 0.3510 0.2375; 0.2583 0.6016 0.2342; 0.2414 0.1016 0.2342"}}, "notes_on_the_results": {"doubts": ["A triplet of the film was tried, and didn't converge."]}, "run_times": ["a crystal's r²SCAN+rVV10 relaxation in VASP, with steps from PET-MAD, 2 runs (12 to 24 atoms): 274 to 554 s each on 16 vCPUs (AMD EPYC).", "a search of the faces with the learned potential PET-MAD, 5 runs (96 atoms): 197 to 545 s each on 16 vCPUs (AMD EPYC, Intel Xeon).", "a film's r²SCAN+rVV10 relaxation in VASP, with steps from PET-MAD, 4 runs (96 atoms): 1,074 to 1,535 s each on 32 vCPUs (AMD EPYC).", "relaxations with the learned potential PET-MAD, 3 runs (96 atoms): 48 to 80 s each on 8 vCPUs (AMD EPYC).", "a film's single points in VASP, in r²SCAN+rVV10, r²SCAN, PBEsol and the LDA, with Bader's charges by critic2 (96 atoms): 2,628 s on 32 vCPUs (Intel Xeon).", "a film's single point in VASP, as a triplet, with no result: 17,930 s on 32 vCPUs (Intel Xeon).", "a film's one-shot HSE06 single point in VASP, after one in r²SCAN+rVV10 (96 atoms): 2,892 s on 32 vCPUs (AMD EPYC).", "a crystal's single points in VASP, in r²SCAN+rVV10, r²SCAN, PBEsol and the LDA, with Bader's charges by critic2 (24 atoms): 484 s on 8 vCPUs (AMD EPYC).", "a crystal's one-shot HSE06 single point in VASP, after one in r²SCAN+rVV10, 2 runs (24 atoms): 330 to 355 s each on 16 vCPUs (AMD EPYC).", "a crystal's single points in VASP, in r²SCAN+rVV10, r²SCAN, PBEsol and the LDA, with Bader's charges by critic2, 2 runs (12 to 24 atoms): 179 to 523 s each on 16 vCPUs (AMD EPYC).", "a crystal's one-shot HSE06 single point in VASP, after one in r²SCAN+rVV10 (12 atoms): 197 s on 8 vCPUs (AMD EPYC)."]}